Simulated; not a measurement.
{"formula": "GaAlTe3", "space_group": "Cc", "property": "surface energy and band edges", "of": {"face": "(1 1 0)", "terminations": ["Te, with AlTe at 0.94 Å beneath it as cut", "Ga, with Te at 0.74 Å beneath it as cut"]}, "method": {"name": "r²SCAN+rVV10 on a slab, with HSE06 for the band edges that are marked so", "program": "dft", "known_error": "We haven't tested such a face's values against measurement."}, "notes": ["The surface stress is rough: in our test on one face of a metal, it went from 0.8 to 1.9 N/m with the mesh and the thickness.", "The cut breaks 3.8 Ga–Te (2.66 to 2.68 Å) and 1.9 Al–Te (2.66 Å) bonds per nm², for the two new faces together.", "The slab's two sides differ, so its energy and stress are their means, and any pair of numbers is in the order of the terminations.", "The slab is bare and stoichiometric. A learned potential (PET-OMat) chose its cut and starting positions, from which r²SCAN+rVV10 relaxed it, with its middle held. A reconstruction may have been missed.", "The remaining notes are on the crystal's structure and ground state.", "Without spin–orbit coupling, a narrow gap in r²SCAN+rVV10 of a compound of Sb, Te, Hg or Tl can be too wide as well as too narrow.", "With spin–orbit coupling a gap in r²SCAN+rVV10 is usually too narrow, so it needn't be nearer the real one than the gap without."], "caution": "Some of these results are doubtful; see the notes after them.", "values": {"mean_surface_energy_J_per_m2": 0.55, "ionisation_energy_eV": null, "electron_affinity_eV": null, "mean_tensile_surface_stress_averaged_over_directions_N_per_m": 0.0, "outer_atoms_move_out_from_slab_middle_A": [{"Te": -0.08}, {"Ga": -1.81}]}, "structure": {"cell": {"a": 7.243, "b": 12.686, "c": 7.218, "beta": 108.55}, "sites": [["Ga", "4a", 0, 0.2505, 0], ["Al", "4a", 0.0284, 0.0866, 0.5042], ["Te", "4a", 0.3623, 0.4225, 0.6183], ["Te", "4a", 0.3894, 0.2375, 0.1119], ["Te", "4a", 0.3994, 0.083, 0.6456]], "relaxed_in": "r²SCAN+rVV10", "starting_structure": "a calculated one, made by putting other elements into a structure from the Materials Project or the Crystallography Open Database and relaxing it with the learned potential PET-OMat", "slab": {"atoms": 40, "thickness_A": 24.2, "surface_cell": {"a": 7.22, "b": 7.3, "gamma": 99.1}}}, "ground_state": {"method": "r²SCAN+rVV10", "program": "dft", "energy_above_hull_meV_per_atom": 2, "magnetic_order": "none"}, "notes_on_the_results": {"notes": ["Once relaxed, the slab seems to have an electric field inside, which tilts its levels from one face to the other. So its levels are unreliable, and aren't given as values.", "Relaxing forms new Ga–Te bonds of 2.76 Å in place of severed ones.", "It moves Ga atoms by up to 2.3 Å, so the values are of a face that has rearranged, and may no longer end as it was cut.", "The slab has no gap, because its faces have states of their own or charge passes between them. Moments or a larger reconstruction could open a gap and lower the energy.", "The values leave out spin–orbit coupling, which takes the crystal's gap from 0.99 to 0.84 eV, and can move both band edges.", "Another cut of this face gives 0.61 J/m², as the mean of its two sides."]}, "run_times": {"this_property": ["The learned potential PET-OMat, first guess at the structure, which DFT may not use (10 atoms): 8 s on 4 vCPUs (Intel Xeon).", "The learned potential PET-OMat, screening and relaxations of candidate slabs, 4 runs (at most 128 atoms): from 76 s (1 face) to 3.8 min (14 faces) on 16 vCPUs, summing to 8.3 min.", "r²SCAN+rVV10 relaxation in a fixed cell (20 atoms, 9 k-points, cell with vacuum, 6 steps): 49 s on 4 vCPUs (AMD EPYC 9R45).", "r²SCAN+rVV10 single point, 2 runs: 10 s (10 atoms, 36 k-points) and 21 s (20 atoms, 9 k-points, cell with vacuum) on 4 vCPUs (AMD EPYC 9R45).", "r²SCAN+rVV10 single point (10 atoms, 704 k-points): 36 s on 16 vCPUs (AMD EPYC).", "r²SCAN+rVV10 relaxation in a fixed cell, 7 runs (cell with vacuum): from 40 s (30 atoms, 9 k-points, 6 steps) to 3.5 min (30 atoms, 25 k-points, 9 steps) on 16 vCPUs (Intel Xeon), summing to 15 min.", "r²SCAN+rVV10 single point, 25 runs: from 12 s (20 atoms, 24 k-points) to 12 min (100 atoms, 24 k-points, cell with vacuum) on 16 vCPUs (Intel Xeon), summing to 59 min.", "r²SCAN+rVV10 single point, 5 runs: from 20 s (10 atoms, 36 k-points) to 56 s (10 atoms, 96 k-points) on 4 vCPUs (Intel Xeon), summing to 2.5 min.", "r²SCAN+rVV10 single point with band energies (30 atoms, 16 k-points, bands at 20 k-points, cell with vacuum): 57 s on 16 vCPUs (Intel Xeon).", "r²SCAN+rVV10 single point with band energies, 2 runs (10 atoms, bands at 1 k-point): 7 s (3×3×3 k-mesh) and 28 s (60 k-points) on 4 vCPUs (Intel Xeon).", "HSE06 single point with band energies (10 atoms, 60 k-points, bands at 4 k-points): 54 s on 16 vCPUs (Intel Xeon).", "HSE06 single point, 3 runs (9 k-points, cell with vacuum): from 1.7 min (20 atoms) to 4.2 min (30 atoms) on 16 vCPUs (Intel Xeon), summing to 8.1 min.", "Together these used 25 vCPU-hours.", "These runs were for 7 cuts of its faces together."]}}